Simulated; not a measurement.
{"formula": "Gd3Os4Ge13", "space_group": "Pm-3n", "property": "Mössbauer parameters", "of": {"nucleus": "155Gd"}, "method": {"name": "r²SCAN", "program": "dft", "known_error": "In our tests its isomer shifts missed 17 measured ones by 0.02 mm/s on average, of a range of 0.7."}, "notes": ["The parameters are for atoms at rest. Velocities are for the γ ray of 86.5 keV. The coupling is eQVzz, for the ground level's tabulated quadrupole moment Q of +1270 mb (Stone, IAEA, INDC(NDS)-0833, 2021).", "The isomer shift is against a source in SmPd₃, from the density at the nucleus by a straight line that is fitted to the measured shifts of 17 sites. Thirteen of those sites are in closely related silicides, and none is in an oxide. In our tests on three metals, Vzz was 0.4 to 1.6 times the measured one.", "Spin–orbit coupling is left out, which can move the gradients at and beside Gd and Os. In our tests it moved some heavy elements' by next to nothing, and Bi's in Bi₂Se₃ by over half.", "The gradients are those of the magnetic state, whose order, uneven filling of the orbitals or slight distortion can give a site a gradient or an asymmetry that the structure's symmetry forbids.", "The remaining notes are on the crystal's structure and ground state.", "r²SCAN can choose the wrong magnetic order in a metal."], "caution": "The crystal's structure or ground state is in some doubt; see the notes after the results.", "structure": {"cell": {"a": 9.054}, "sites": [["Gd", "6c", 0.25, 0, 0.5], ["Os", "8e", 0.25, 0.25, 0.25], ["Ge", "2a", 0, 0, 0], ["Ge", "24k", 0, 0.1442, 0.294]], "relaxed_in": "r²SCAN", "starting_structure": "a calculated one from the Materials Project"}, "values": {"sites": {"Gd": {"isomer_shift_mm_per_s": 0.56, "quadrupole_coupling_mm_per_s": 8.71, "Vzz_1e21_V_per_m2": 19.8, "asymmetry": 0, "Vzz_axis": "along ⟨100⟩"}}}, "ground_state": {"method": "r²SCAN", "program": "dft", "energy_above_hull_meV_per_atom": 44, "magnetic_order": "antiferromagnetic", "kind_of_order_is_decided_in_this_method": false}, "notes_on_the_results": {"notes": ["No hyperfine field is given, since in our tests at Eu and Gd its contact part was 3 to 8 times the whole measured field.", "The remaining notes are on the crystal's structure and ground state.", "The magnetic order is undecided, since the lowest states are too close to rank with confidence."]}, "run_times": {"this_property": ["r²SCAN single point with electric field gradients, 2 runs (40 atoms, spin-polarised): 3.8 min (5×5×5 k-mesh) and 11 min (128 k-points) on 16 vCPUs."]}}